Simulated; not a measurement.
{"formula": "CaScIn", "space_group": "P6_3/mmc", "property": "orbital make-up of the electronic states", "method": {"name": "r²SCAN, with Löwdin's projections of the states", "program": "our DFT code", "known_error": "In our tests on 61 crystals, our DFT code and VASP agreed within 0.05 eV on a centre and 1 point on a share nine times in ten, but another choice of orbitals often changes a share by 10 to 60% of itself, and typically moves a centre by 0.1 eV, or by 0.3 for an early metal's d and 0.7 for a metal's p."}, "notes": ["Our DFT code projects the states on free atoms' orbitals, made orthogonal by Löwdin's method, and our own script averages over energy, so counts and shares are approximate.", "A shell's centre is the mean energy of the middle 80% of its filled states, over all its element's atoms, and its marks are the means around their 10% and 90% points. Its count includes its share of the bonds, so a formally empty shell has one too.", "Energies are from the Fermi level, and states are counted down to −17 eV. A shell may have gaps between its marks, so its centre is a mean and needn't be a level. Weight in a distant band can pull a mark far out, and the centre too.", "Densities of states are of both spins, and are converged to about 5%, except beside narrow peaks and in dips. Those at the Fermi level are averaged over about 0.1 eV, so beside a steep edge they take in its tail.", "The rest of the states lies in shells that aren't named, such as most elements' outer s, or in no orbital, as between the atoms. Most metals' empty p shells aren't projected on, so their neighbours' counts and shares take in part of that weight.", "The empty d shell of Ca is projected on for the shares, and not for the counts.", "The d shells of Ca and Sc are wide enough to take in part of the neighbours' states, so their weight in the filled states and at the Fermi level can be too high.", "These states are calculated without spin–orbit coupling, which would split In 5p."], "structure": {"cell": {"a": 5.185, "c": 6.848}, "sites": [["Ca", "2a", 0, 0, 0], ["Sc", "2c", "1/3", "2/3", 0.25], ["In", "2d", "1/3", "2/3", 0.75]], "relaxed_in": "r²SCAN", "starting_structure": "a calculated one from the Alexandria database"}, "values": {"filled_shells": {"Sc 3d": {"electrons_per_atom": 1.8, "centre_eV": -1.18, "lower_mark_eV": -3.8, "upper_mark_eV": -0.5}, "In 5s": {"electrons_per_atom": 1.4, "centre_eV": -5.61, "lower_mark_eV": -6.5, "upper_mark_eV": -3.7}, "In 5p": {"electrons_per_atom": 3.3, "centre_eV": -1.52, "lower_mark_eV": -2.9, "upper_mark_eV": -0.6}}, "states_at_the_fermi_level_per_eV_per_atom": 0.16, "mean_states_per_eV_per_atom_in_ranges_from_the_fermi_level": {"−1.5 to 0 eV": 0.8, "−0.3 to 0 eV": 0.17, "0 to 0.3 eV": 0.25, "0 to 1.5 eV": 1.14}, "shares_at_the_fermi_level_percent": {"Sc 3d": 48, "Ca 3d": 28, "In 5p": 12, "the rest": 11}, "states_at_the_fermi_level_per_eV_per_atom_of_its_element": {"Ca 3d": 0.13, "Sc 3d": 0.23, "In 5s": 0.002, "In 5p": 0.058}}, "ground_state": {"method": "r²SCAN", "program": "our DFT code", "energy_above_hull_meV_per_atom": 55, "magnetic_order": "none"}, "notes_on_the_results": {"notes": ["Within 1.5 eV of the Fermi level the density of states, per eV and atom and averaged over about 0.1 eV, is highest (2.51) at the upper end of that range. Within 1.5 eV of the Fermi level it is lowest (0.14) at −0.10 eV."]}, "run_times": {"this_property": ["Our DFT code, r²SCAN single point with density of states, 2 runs (6 atoms, 320 k-points, 2,250-point k-mesh for the density of states): 23 to 25 s each on 4 vCPUs (AMD EPYC).", "Of these, the runs added for the analysis of the shells (methods run: r²SCAN) used 92 vCPU-seconds.", "Of these, the runs added for the analysis of the Fermi level (methods run: r²SCAN) used 1.7 vCPU-minutes.", "A calculation may also rest on runs that weren't added for it."]}}